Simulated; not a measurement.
{"formula": "AuScGeS3", "space_group": "Cmcm", "property": "Bader charges", "method": {"name": "r²SCAN, with Bader's analysis of the density", "program": "our DFT code", "known_error": "In our tests on over 100 crystals, our DFT code's and VASP's mean charges of an element differed by 0.01 e in the median, and by about 0.3 e at most, in perchlorates, where our DFT code's match a calculation with all the electrons."}, "notes": ["Sites are numbered by element in the order of the structure's list, and are given only where an element's atoms differ by 0.05 e or more.", "A Bader charge is not an oxidation state: in a salt it's usually smaller, and in an alloy it also counts how the atoms share the space.", "Our own script averages the atoms' charges, and gives any maximum of the density on a bond between two like atoms of a non-metal or metalloid to those atoms.", "The values leave out spin–orbit coupling."], "values": {"mean_charges_e": {"Au": 0.07, "Sc": 1.88, "Ge": 0.95, "S": -0.96}, "charges_of_unlike_sites_e": {"S1": -1.02, "S2": -0.94}, "mean_basin_volumes_Å3": {"Au": 23.7, "Sc": 10.1, "Ge": 16.4, "S": 25.0}}, "structure": {"cell": {"a": 3.738, "b": 13.53, "c": 9.896}, "sites": [["Au", "4c", 0, 0.3355, 0.25], ["Sc", "4a", 0, 0, 0], ["Ge", "4c", 0, 0.6799, 0.25], ["S", "4c", 0, 0.0563, 0.25], ["S", "8f", 0, 0.3688, 0.0187]], "relaxed_in": "r²SCAN", "starting_structure": "a calculated one from the Open Quantum Materials Database"}, "ground_state": {"method": "r²SCAN", "program": "our DFT code", "energy_above_hull_meV_per_atom": 96, "magnetic_order": "none"}, "notes_on_the_results": {"notes": ["The remaining notes are on the crystal's structure and ground state.", "At its size, the gap in r²SCAN is typically 20 to 40% too narrow, by our tests, and can be under half the real one."]}, "run_times": {"this_property": ["Our DFT code, r²SCAN single point with Bader charges (12 atoms, 160 k-points): 22 s on 4 vCPUs (AMD EPYC)."]}}